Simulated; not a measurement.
{"formula": "Ba3(CO3)Cl4", "space_group": "Pnma", "property": "surface energy and band edges", "of": {"face": "(0 1 0)", "termination": "Cl, with Ba at 0.32 Å and O at 1.66 Å beneath it as cut"}, "method": {"name": "r²SCAN on a slab, with HSE06 for the band edges that are marked so", "program": "dft", "known_error": "In our tests on ten faces, ionisation energies were on average 0.4 eV off in HSE06 and 0.8 in r²SCAN, and up to 1.1 and 1.7 too low (MgO), and seven faces' affinities 0.3 and 0.4 eV off on average, and up to 0.9 and 1.2; the surface energy is untested."}, "notes": ["The band edges are the crystal's own, and leave out the face's states in the gap.", "The cut isn't flat, but goes round some atoms.", "The slab is bare and stoichiometric. A learned potential (PET-OMat) chose its cut and starting positions, from which r²SCAN relaxed it, with its middle held. A reconstruction may have been missed.", "The remaining notes are on the crystal's structure and ground state.", "The gap in r²SCAN is typically 20 to 30% too narrow, by our tests."], "caution": "Some of these results are doubtful; see the notes after them.", "structure": {"cell": {"a": 8.411, "b": 9.557, "c": 12.472}, "sites": [["Ba", "4c", 0.045, 0.25, 0.0354], ["Ba", "8d", 0.0501, 0.5075, 0.3195], ["C", "4c", 0.2775, 0.25, 0.2887], ["O", "4c", 0.1403, 0.25, 0.2437], ["O", "8d", 0.1573, 0.6324, 0.8137], ["Cl", "4c", 0.1617, 0.25, 0.7965], ["Cl", "4c", 0.4514, 0.25, 0.0143], ["Cl", "8d", 0.1952, 0.5409, 0.08]], "relaxed_in": "r²SCAN", "starting_structure": "a calculated one from the Materials Project", "slab": {"atoms": 132, "thickness_A": 28.7, "surface_cell": {"a": 8.41, "b": 12.47, "gamma": 90.0}}}, "values": {"surface_energy_J_per_m2": 0.37, "ionisation_energy_eV": 5.71, "electron_affinity_eV": 0.32, "ionisation_energy_hse06_eV": 6.57, "electron_affinity_hse06_eV": 0.06, "gap_at_face_eV": 4.82, "empty_surface_states_below_conduction_bottom_eV": 0.57, "tensile_surface_stress_averaged_over_directions_N_per_m": -0.1, "outer_atoms_move_out_from_slab_middle_A": {"Cl": 0.26}}, "ground_state": {"method": "r²SCAN", "program": "dft", "energy_above_hull_meV_per_atom": 0, "magnetic_order": "none"}, "notes_on_the_results": {"notes": ["The lowest of the face's empty states lies only 0.89 eV under the vacuum level, and so may reach well outside the face.", "The cut breaks 15.3 Ba–Cl (3.19 to 3.37 Å) bonds per nm², besides 3.8 Ba–Cl (3.92 Å) contacts, for the two new faces together."]}, "run_times": {"this_property": ["The learned potential PET-OMat, first guess at the structure, which DFT may not use (44 atoms): 11 s on 4 vCPUs (Intel Xeon).", "The learned potential PET-OMat, screening and relaxations of candidate slabs, 4 runs: from 2.8 min (at most 128 atoms, 1 face) to 12 min (at most 200 atoms, 4 faces) on 16 vCPUs (AMD EPYC), summing to 29 min.", "r²SCAN relaxation in a fixed cell, 6 runs (4 k-points, cell with vacuum): from 21 s (44 atoms, 5 steps) to 1.7 min (132 atoms, 6 steps) on 16 vCPUs, summing to 6.9 min.", "r²SCAN single point, 11 runs: from 8 s (44 atoms, 18 k-points) to 82 s (132 atoms, 6 k-points, cell with vacuum) on 16 vCPUs, summing to 5.9 min.", "r²SCAN single point (44 atoms, 4 k-points, cell with vacuum): 81 s on 4 vCPUs (Intel Xeon).", "r²SCAN single point with band energies, 3 runs (bands at 14 k-points, cell with vacuum): from 84 s (88 atoms, 9 k-points) to 5.4 min (132 atoms, 6 k-points) on 16 vCPUs, summing to 11 min.", "r²SCAN single point with band energies (44 atoms, 8 k-points, bands at 1 k-point): 54 s on 4 vCPUs (Intel Xeon).", "HSE06 single point with band energies (44 atoms, 4 k-points, bands at 1 k-point): 18 s on 32 vCPUs (Intel Xeon).", "HSE06 single point, 3 runs (cell with vacuum): from 70 s (44 atoms, 4 k-points) to 2.1 min (88 atoms, 2 k-points) on 16 vCPUs (AMD EPYC), summing to 4.8 min.", "Together these used 16 vCPU-hours.", "These runs were for 3 cuts of its faces together."]}}